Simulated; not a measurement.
{"material": "amorphous Sb₅₄Ge₁₅Se₃₁", "nominal_atomic_percent": {"Ge": 15.0, "Sb": 54.0, "Se": 31.0}, "how_its_cells_were_made": "A learned potential (a NEP) cooled 6 melts of about 100 atoms (starting temperature 1200 K) at 0.7 K/ps, under 0.3 GPa, and another, PET-MAD, annealed them. VASP, in r²SCAN+rVV10 without spin, then relaxed each glass's atoms and volume at 0 K. The melts were cooled under a load, which was chosen to bring six trial glasses near their measured densities. So fast a quench leaves more disorder than a real glass has, and the composition may really crystallise or unmix.", "cell": "Number 1 of 6. One cell's values scatter about the glass's.", "atoms_in_the_cell": {"Ge": 15, "Sb": 54, "Se": 31}, "structure": {"method": "A learned potential's quench, last relaxed in r²SCAN+rVV10 by our DFT code.", "cubic_cell_side_angstrom": 14.572, "positions_angstrom": {"Ge": [[7.84, 3.15, 11.54], [7.27, 13.16, 7.44], [11.47, 13.91, 1.02], [4.86, 14.3, 4.11], [5.35, 10.05, 7.86], [6.18, 5.5, 14.2], [12.61, 6.74, 5.04], [6.69, 11.67, 2.81], [12.3, 10.62, 2.44], [8.69, 14.47, 12.89], [2.6, 2.67, 8.55], [13.29, 8.92, 3.96], [6.97, 11.25, 13.63], [13.75, 10.81, 0.47], [11.64, 7.93, 11.93]], "Sb": [[10.36, 13.84, 10.87], [4.02, 3.05, 6.28], [2.78, 10.82, 12.65], [13.25, 8.4, 14.03], [11.08, 7.23, 1.06], [3.44, 6.86, 8.61], [9.59, 10.53, 13.76], [13.22, 14.24, 7.09], [0.92, 3.42, 1.12], [9.77, 7.14, 8.27], [4.11, 4.53, 2.69], [5.89, 1.41, 1.19], [1.97, 11.91, 7.59], [0.25, 2.86, 5.51], [0.69, 5.6, 11.52], [9.96, 1.45, 8.77], [0.28, 5.45, 4.2], [9.87, 9.7, 1.91], [6.43, 4.15, 7.59], [0.46, 10.03, 11.42], [3.11, 7.99, 12.8], [10.63, 3.67, 6.59], [12.13, 13.02, 3.49], [10.39, 5.44, 4.25], [0.63, 0.01, 11.01], [5.38, 8.06, 0.04], [8.51, 7.29, 5.51], [12.41, 5.57, 10.95], [8.15, 9.39, 10.62], [0.88, 14.05, 14.46], [0.14, 3.7, 8.26], [8.16, 5.13, 1.41], [14.46, 0.96, 2.21], [8.14, 2.14, 6.48], [6.38, 13.36, 12.14], [12.24, 1.71, 5.15], [12.32, 2.32, 13.15], [13.03, 9.46, 8.38], [1.7, 11.48, 1.02], [12.94, 12.89, 13.57], [11.86, 1.92, 1.43], [7.31, 7.62, 2.63], [13.23, 1.45, 9.4], [3.09, 0.3, 9.64], [12.55, 6.67, 7.74], [0.97, 6.73, 14.2], [6.73, 3.41, 3.21], [9.36, 7.65, 13.29], [10.23, 10.02, 7.86], [14.45, 12.17, 9.59], [4.36, 1.97, 11.65], [8.03, 12.33, 10.02], [9.53, 12.22, 4.52], [1.82, 10.38, 4.64]], "Se": [[6.42, 8.26, 9.01], [14.01, 10.33, 5.82], [4.62, 11.97, 4.21], [5.32, 11.45, 0.77], [1.29, 14.35, 6.73], [9.71, 3.63, 10.19], [6.01, 9.61, 12.13], [4.31, 11.92, 8.96], [4.81, 0.46, 6.33], [4.64, 7.14, 2.54], [0.89, 8.46, 2.97], [1.04, 12.49, 3.42], [7.17, 10.82, 6.53], [2.35, 5.55, 6.73], [11.61, 9.96, 10.74], [13.47, 4.75, 2.05], [6.4, 5.72, 5.49], [4.3, 4.04, 0.11], [1.13, 7.73, 9.81], [7.04, 14.34, 3.05], [10.49, 9.85, 5.24], [6.54, 1.64, 10.24], [6.66, 5.19, 11.87], [3.6, 4.05, 10.3], [0.32, 2.92, 13.18], [9.75, 13.36, 6.82], [3.69, 8.73, 6.79], [9.14, 13.53, 0.5], [3.61, 1.04, 2.53], [11.56, 4.77, 13.3], [8.57, 2.2, 13.61]]}}, "density": {"method": "The volume that VASP's r²SCAN+rVV10 gave after the learned potential's quench.", "known_error": "It was about 4% under the measured density in 32 chalcogenide glasses and films.", "g_per_cm3": 5.43}, "thermal_conductivity": {"method": "Calculated by the harmonic theory of Allen and Feldman, in r²SCAN+rVV10 without spin, by our plane-wave PAW DFT code. That relaxed the cell's atoms again at its volume, to 0.003 eV/Å, and found its force constants by perturbation theory, at 300 eV and Γ. They were interpolated to 4×4×4 wavevectors. The long-ranged forces of the Born charges are left out in this cell, where the filled and empty levels at that k-point, which may be a defect's, lie within 0.5 eV, and the levels there are smeared by 0.05 eV. A mode's diffusivity sums its couplings to the others by the heat flux, and we gave that sum's delta function a Gaussian's standard deviation of 0.35 meV, which is four spacings of the lower half of the modes. The modes have Bose–Einstein statistics, and the structure is frozen at every temperature. Anharmonicity, the long free paths of sound waves, any electrons' heat and a film's interfaces are left out.", "known_error": "It usually reads low, and it failed its check on changes. For about 35 chalcogenide glasses and films at room temperature, it gave a median of about 0.75 of the measured value, and 0.6 to 1.15 for eight in ten. Most bulk selenides read about 0.7, as did Ge₂Sb₂Te₅, the best-measured film, while one laboratory's films and two Te-rich glasses mostly read high. It followed the changes among bulk Ge–Ga–Se glasses, but among like tellurides it did worse than assuming none. Other temperatures are unchecked, and many such glasses soften or crystallise below 600 K.", "at_300_k_w_per_m_k": 0.149, "along_x_y_and_z_at_300_k_w_per_m_k": [0.134, 0.156, 0.157], "by_temperature_w_per_m_k": {"100 K": 0.139, "150 K": 0.145, "200 K": 0.147, "250 K": 0.149, "300 K": 0.149, "400 K": 0.15, "500 K": 0.15, "600 K": 0.15}}, "run_times": ["r²SCAN+rVV10 relaxation, perturbation theory and Allen–Feldman sums in our DFT code (100 atoms): 1,113 s on 16 vCPUs (AMD EPYC)."]}